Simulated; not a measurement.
{"film": "amorphous Nb₂O₅", "guest": "Ni", "method": "Plane-wave PAW DFT in our DFT code, at Γ, in fixed periodic cells with one added atom of the guest. Many starts were proposed by a learned potential, and r²SCAN found every structure here, with a cutoff of 330 eV, coarse grids and a held total spin. Energies are single points at those structures, with a free spin and the program's search for lower electronic states, in r²SCAN, r²SCAN+rVV10 and PBEsol at 570 eV, and in HSE06 and DD-PBE0 at 510 eV. (The cutoffs are smooth, and the program's warnings quote their upper ends, 10% higher.) Another method may prefer another site, spin or path than r²SCAN's. DD-PBE0 is PBE0 with 1/ε∞ of exact exchange, here 0.21. A full shell with a wide gap was tested for a magnetic state only in r²SCAN. There is no spin–orbit coupling, and no thermal or zero-point term. A cell's highest filled and lowest empty Kohn–Sham levels are given where they lie at the guest, shifted for its images, which can put them outside the gap.", "cells": "The film is modelled by 6 periodic cells, with no surface, which were chosen from 8 for a low energy and a wide gap. First the learned potential PET-MAD-S 1.6 quenched them from the melt at a median rate of about 60 K/ps, with springs to keep hot anions from pairing. r²SCAN, in an earlier build of our DFT code, then aged each by keeping whichever of over 100 local disturbances lowered it, and r²SCAN+rVV10 relaxed it to zero stress. This record uses 2 of them.", "check_against_measurements": "We found no measured energy of solution or charge level to check these against. Ten ions' bonds in silica, two silicate glasses and As₂Se₃ were a mean of 3.7% from those in X-ray absorption, and mostly too long, which missed our mark of 3%. The measured ions have compensating charges nearby, which these lack, and six are in a glass of another composition.", "known_errors": "Cells scatter by a median 0.14 eV, and in 10 trials another seed's first search moved the stablest energy by a mean of 0.15 eV (each about 6% of a typical one), and at worst by 0.65 eV. In cells four times as large, 9 energies at charge +1 moved by a mean of 0.02 eV (about 1%), 16 at +2 by 0.10 eV (2%), and 10 at higher charges by 0.25 eV (5%), and at worst by 0.53 eV. About a tenth of charged sites have a potential that is centred away from the guest, and can be further off. VASP's r²SCAN, at the same structures, differed from 21 energies of solution by a mean of 0.04 eV (1.5%). A search twice as hard found a site over 0.1 eV lower for 16 of 81 charges, and ended that much higher for 3. Real films have rarer and deeper sites, and other defects, than a few small cells do, and their density may differ.", "film_alone": {"atoms_in_a_cell": {"Nb": 30, "O": 75}, "density_g_per_cm3": 4.68, "r²SCAN_permittivity_at_Γ_as_a_median_of_three_cells": {"static": 28.26, "optical": 4.8}, "gap_at_Γ_eV": {"r²SCAN": 3.12, "r²SCAN+rVV10": 3.12, "PBEsol": 2.72, "HSE06": 4.12, "DD-PBE0": 4.53}}, "definitions": "An energy of solution is that of moving one atom from its own crystal (ferromagnetic fcc Ni, relaxed in each semilocal method on a dense mesh), or from the vacuum, to the lowest site found in a cell. Any electrons go to or from the middle of that method's gap. A real contact sets another Fermi level, and each eV higher adds the charge × 1 eV, so a negative energy needn't mean that the metal dissolves. A charge is the whole cell's, and needn't be the guest's oxidation state. Its images are corrected by Kumagai and Oba's scheme. Charges from −1 to +3 were tried. A learned potential relaxed over 100 starts in a cell, in its voids and its bonds, and at each charge r²SCAN relaxed the lowest few and some others. In cell 1 r²SCAN also started from low sites found there for Au, Fe and Mo. In cell 2 r²SCAN also started from low sites found there for W, Fe and Mo. The guest replaces no atom, so a slow reaction with the film could end lower. A charge has values only if r²SCAN leaves no loose electron, hole or spin in the film in at least half of the cells, though the film's own bonds may take up or give a pair of electrons. A level under 0 or over the gap lies in a band. Two of the film's atoms count as bonded up to 0.33 Å over their covalent radii's sum, unless both are Si, Ge, B or P and they share two or more N, O or C neighbours. A bond is listed as broken or made only if their distance also changes by over 0.5 Å, and a metal's contacts with metals, Si or Ge aren't listed.", "references'_moments_μB": {"the_free_atom": 2.0, "an_atom_of_its_crystal": {"r²SCAN": 0.7, "r²SCAN+rVV10": 0.7, "PBEsol": 0.6}}, "methods_agree_on": {"the_sign_from_its_crystal": true, "the_sign_from_the_free_atom": true}, "doubts": ["Some of these results are doubtful; see the notes after them."], "notes_on_the_results": {"doubts": ["At charge 0 in cell 1, in r²SCAN, r²SCAN+rVV10, PBEsol, HSE06 and DD-PBE0, an electron lies in the film, away from the guest.", "At charge 0 in cell 1, the state in r²SCAN, r²SCAN+rVV10, PBEsol, HSE06 and DD-PBE0 has a moment of about 0 μB, but the structure was found with 2.", "At charge 0 in cell 1, the program questions the state or energy in HSE06 and DD-PBE0 (gap_may_close).", "At charge 0 in cell 2, the film ends 0.41 eV lower in r²SCAN once the guest is taken out again, and that gain isn't counted.", "At charge 0, the cells' sites rank quite differently in HSE06 than in r²SCAN, so the mean there is probably too high, and its levels unsure.", "At charge +1 in cell 1, in r²SCAN, r²SCAN+rVV10, PBEsol, HSE06 and DD-PBE0, an electron lies in the film, away from the guest.", "At charge +1 in cell 1, the program questions the state or energy in PBEsol (changed_orbitals).", "At charge +1 in cell 2, the charge may only just stay at the guest, as it didn't in the search's first look, which can have been at another site.", "At charge +1 in cell 2, the film ends 0.41 eV lower in r²SCAN once the guest is taken out again, and that gain isn't counted.", "At charge +3 in cell 2, the film ends 0.32 eV lower in r²SCAN once the guest is taken out again, and that gain isn't counted."]}, "run_times": ["the guest's starting places, by geometry alone, 2 runs: 4 to 5 s each on 4 vCPUs (AMD EPYC 9755).", "relaxations with a learned potential, and not DFT, 20 runs (106 atoms): 5 to 18 s each on one shared H100.", "relaxations at each charge, in r²SCAN at the searches' cutoff, in our DFT code, 2 runs (106 atoms): 214 to 222 s each on one H100.", "relaxations at each charge, in r²SCAN at the searches' cutoff, in our DFT code, 9 runs (106 atoms): 585 to 2,885 s each on 4 vCPUs (AMD EPYC 9755).", "relaxations of the film with the guest taken out, in r²SCAN at the searches' cutoff, in our DFT code, 8 runs (105 atoms): 139 to 673 s each on 4 vCPUs (AMD EPYC 9755).", "single points in r²SCAN, with the search for lower states, in our DFT code, 8 runs (105 atoms): 86 to 395 s each on 8 vCPUs (AMD EPYC 9755).", "single points in r²SCAN, then r²SCAN+rVV10, then PBEsol, with the search for lower states, in our DFT code, 10 runs (105 to 106 atoms): 90 to 736 s each on 8 vCPUs (AMD EPYC, AMD EPYC 9755, Intel Xeon).", "single points in HSE06, then DD-PBE0, with the search for lower states, in our DFT code, 2 runs (105 atoms): 14 to 19 s each on one H200.", "single points in HSE06, then DD-PBE0, with the search for lower states, in our DFT code, 8 runs (106 atoms): 30 to 55 s each on one H100.", "the free atom in r²SCAN, in our DFT code (1 atoms): 366 s on 8 vCPUs (AMD EPYC).", "the free atom in r²SCAN+rVV10, in our DFT code (1 atoms): 402 s on 8 vCPUs (AMD EPYC).", "the free atom in PBEsol, in our DFT code (1 atoms): 344 s on 8 vCPUs (AMD EPYC).", "the free atom in HSE06, in our DFT code (1 atoms): 171 s on 8 vCPUs (AMD EPYC).", "the free atom in DD-PBE0, in our DFT code (1 atoms): 278 s on 8 vCPUs (AMD EPYC 9755).", "the guest's own crystal, relaxed in r²SCAN, in our DFT code (1 atoms): 9 s on 8 vCPUs (AMD EPYC).", "the guest's own crystal, relaxed in r²SCAN+rVV10, in our DFT code (1 atoms): 8 s on 8 vCPUs (AMD EPYC).", "the guest's own crystal, relaxed in PBEsol, in our DFT code (1 atoms): 8 s on 8 vCPUs (AMD EPYC)."]}